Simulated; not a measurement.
{"material": "amorphous Si₅₉Mg₃₃Al₈ oxide", "nominal_atomic_percent": {"Al": 3.04, "Mg": 12.55, "O": 61.98, "Si": 22.43}, "how_its_cells_were_made": "The learned potential PET-MAD-S 1.6 cooled 6 melts of about 100 atoms (starting temperature 3500 to 4200 K) at 77 to 92 K/ps, with its pressure corrected to DFT's, to 45% of their starting temperature, and then to 300 K in a few ps. VASP, in r²SCAN+rVV10 without spin, then relaxed each glass's atoms and volume at 0 K. Springs kept the hot anions from pairing. So fast a quench leaves more disorder than a real glass has, and the composition may really crystallise or unmix.", "cell": "Number 6 of 6. One cell's values scatter about the glass's.", "atoms_in_the_cell": {"Al": 2, "Mg": 13, "O": 62, "Si": 23}, "structure": {"method": "A learned potential's quench, last relaxed in r²SCAN+rVV10 by our DFT code.", "cubic_cell_side_angstrom": 10.852, "positions_angstrom": {"Al": [[0.97, 1.39, 9.31], [2.28, 5.28, 6.73]], "Mg": [[9.95, 9.52, 4.8], [1.61, 5.49, 2.84], [0.82, 8.57, 2.51], [6.41, 5.07, 5.01], [9.76, 2.01, 0.81], [3.6, 5.8, 10.02], [8.47, 2.1, 5.13], [4.26, 4.16, 1.72], [10.06, 4.67, 6.8], [8.19, 7.34, 6.7], [1.95, 10.11, 5.42], [10.62, 3.34, 3.44], [1.39, 9.11, 10.41]], "O": [[9.08, 6.56, 0.94], [0.03, 5.27, 3.93], [5.13, 6.5, 9.14], [0.47, 10.46, 9.02], [10.11, 0.59, 6.82], [2.94, 4.02, 0.18], [0.2, 8.11, 0.7], [5.96, 3.99, 8.08], [1.35, 10.29, 1.25], [3.58, 10.57, 6.75], [8.34, 6.05, 3.47], [8.64, 8.79, 10.46], [5.94, 10.16, 5.66], [10.57, 1.42, 2.45], [9.46, 6.25, 5.81], [3.19, 4.43, 3.34], [4.38, 10.78, 3.12], [2.25, 1.47, 2.69], [9.22, 9.24, 7.93], [2.0, 7.11, 9.6], [6.41, 6.41, 6.57], [10.38, 2.84, 5.56], [0.66, 4.84, 10.09], [7.19, 1.99, 1.8], [4.67, 4.29, 5.72], [2.16, 3.85, 5.68], [1.76, 1.19, 6.29], [7.42, 3.57, 5.91], [6.6, 6.85, 1.75], [7.83, 4.46, 1.38], [6.22, 1.83, 10.2], [0.49, 9.29, 6.43], [4.78, 6.83, 3.71], [8.66, 3.15, 3.48], [3.39, 4.72, 7.99], [8.16, 8.7, 5.33], [4.19, 6.03, 1.16], [6.06, 4.08, 3.2], [0.84, 10.28, 3.77], [8.3, 0.24, 4.61], [0.8, 5.65, 7.61], [2.63, 1.05, 8.88], [4.19, 2.26, 7.18], [0.74, 4.07, 1.76], [4.61, 2.09, 1.63], [8.65, 4.5, 8.06], [4.64, 8.56, 1.75], [0.43, 2.53, 8.07], [5.89, 10.7, 1.02], [6.65, 9.47, 3.27], [10.19, 6.99, 9.37], [2.24, 7.36, 3.21], [10.29, 7.88, 3.74], [7.15, 10.52, 9.04], [4.02, 2.2, 4.34], [3.6, 8.87, 4.99], [8.87, 1.3, 10.2], [2.88, 6.5, 5.67], [4.81, 8.36, 7.32], [7.19, 7.95, 8.37], [0.75, 2.28, 10.78], [7.61, 2.0, 7.94]], "Si": [[5.98, 1.44, 0.89], [7.39, 3.43, 2.57], [0.74, 6.17, 9.17], [9.79, 6.42, 4.24], [4.57, 3.83, 7.34], [0.26, 1.88, 6.63], [4.61, 9.44, 6.19], [7.46, 3.6, 7.54], [1.0, 0.45, 2.45], [10.56, 10.06, 7.6], [3.46, 3.7, 4.73], [7.26, 9.88, 4.73], [1.35, 3.79, 0.29], [8.01, 9.17, 9.03], [3.34, 7.32, 4.39], [5.43, 9.85, 2.31], [3.07, 1.14, 7.37], [5.78, 7.15, 7.89], [3.82, 1.42, 2.95], [5.03, 7.02, 2.07], [9.73, 7.62, 10.81], [7.53, 1.23, 9.36], [7.94, 6.0, 1.89]]}}, "density": {"method": "The volume that VASP's r²SCAN+rVV10 gave after the learned potential's quench.", "known_error": "It was 4% from the measured density (root mean square) in 45 oxide glasses and dense films.", "g_per_cm3": 2.61}, "thermal_conductivity": {"method": "Calculated by the harmonic theory of Allen and Feldman, in r²SCAN+rVV10 without spin, by our plane-wave PAW DFT code. That relaxed the cell's atoms again at its volume, to 0.003 eV/Å, and found its force constants by perturbation theory, at 500 eV and Γ. They were interpolated to 4×4×4 wavevectors, with the long-ranged forces of the Born charges. A mode's diffusivity sums its couplings to the others by the heat flux, and we gave that sum's delta function a Gaussian's standard deviation of 1.4 meV, which is four spacings of the lower half of the modes. The modes have Bose–Einstein statistics, and the structure is frozen at every temperature. Anharmonicity, the long free paths of sound waves, any electrons' heat and a film's interfaces are left out.", "known_error": "It usually reads low, and it failed its check on films. For about 55 bulk oxide glasses at room temperature, it gave a median 0.8 of the measured value, and 0.65 to 1.1 for eight in ten. About a quarter of those were measured as diffusivities, which we multiplied by our own heat capacities. For 19 oxide and nitride films the median was 0.8 too, but that range was 0.5 to 1.6, and it predicted the changes between one laboratory's films no better than assuming none. In–Zn and In–Ga–Zn oxides read 0.45 to 0.75, and no oxide of Hf or Zr could be checked. Other temperatures are nearly unchecked, and the cold values can be much lower still, as Si₃N₄'s was at 100 K.", "at_300_k_w_per_m_k": 0.99, "along_x_y_and_z_at_300_k_w_per_m_k": [0.985, 1.11, 0.872], "by_temperature_w_per_m_k": {"100 K": 0.483, "150 K": 0.687, "200 K": 0.825, "250 K": 0.921, "300 K": 0.99, "400 K": 1.08, "500 K": 1.14, "600 K": 1.17}}, "dielectric_response": {"method": "Perturbation theory in r²SCAN+rVV10 by our DFT code, on a shifted 2×2×2 mesh, with the ions' part from the harmonic modes at Γ. One soft mode can dominate that part in a cell.", "known_error": "These weren't themselves checked against measurements. In 356 oxide cells both constants were a median 2% above those of a method in VASP, whose static constant erred by about 25% against measured oxides. That one was 1.6 to 1.8 times too high for five of nine films with much La or Zr, and only 0.4 to 0.6 of the four highest measured constants, those of Nb₂O₅, SrTa₂O₆, LaLuO₃ and a bismuth borate.", "electronic_dielectric_constant": 2.43, "static_dielectric_constant": 5.95, "mean_born_charges_e": {"Al": 2.64, "Mg": 2.04, "O": -1.66, "Si": 3.09}}, "run_times": ["r²SCAN+rVV10 relaxation, perturbation theory with a field and Allen–Feldman sums in our DFT code (100 atoms): 399 s on 16 vCPUs (AMD EPYC)."]}